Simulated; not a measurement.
{"material": "amorphous Zn₅₂In₂₅Sn₂₃ oxide", "family": "amorphous oxide semiconductors", "design": {"base": "Zn", "second": "In", "second_percent": 25, "third": "Sn", "third_percent": 23, "fourth": null, "fourth_percent": 0}, "nominal_atomic_percent": {"In": 10.62, "O": 57.54, "Sn": 9.77, "Zn": 22.08}, "method": "One cell of this glass, which learned potentials quenched from the melt and DFT then relaxed. One cell's values scatter about the glass's. Springs kept the hot anions from pairing. So fast a quench leaves more disorder than a real glass has, and the composition may really crystallise or unmix. VASP then calculated the cells in r²SCAN+rVV10 at one k-point, without spin. A cell counts as relaxed if no force is over 0.15 eV/Å. A learned potential proposes how the ions follow a strain or a field, and directions in which it slides are pinned. That can leave one cell's modulus a fifth too high. The moduli are Voigt's averages, an upper bound. Neighbours are counted within 1.32 times the cation's usual distance to its three nearest anions, and their means are over the cations. The mean bond length averages each kind of bond's median. The formation energy is from the elements' crystals and molecules, whose runs had their own cutoff and k-meshes, with no correction. The electrons' responses are plain r²SCAN's. ε∞ is from our DFT code, by perturbation theory on a 3×3×3 mesh, with the cells as VASP had relaxed them. The ions' part of κ is VASP's, with Born charges from a finite field at one k-point. The spectrum is VASP's, of independent electrons on a 3×3×3 mesh, with the empty bands raised by HSE06's shift. Tauc's line is fitted where α is 30,000 to 200,000 per cm, and no gap is given where it ends well below the cells' lowest transitions. The index is at 633 nm, from our DFT code's ε∞, with that spectrum's dispersion.", "check_against_measurements": {"summary": "Against measurements on dense films and bulk glasses of oxides and oxynitrides, this method's mean error, and its root-mean-square error in a change, were: density 1% low and 5% (45 cases); Young's modulus 18% low and 21% (29 cases); index 1% high and 3% (34 cases); dielectric constant κ 3% low and 37% (76 cases); Tauc gap 13% low and 23% (31 cases, and 1 with no value). Over amorphous materials of all sorts, they were 1% high and 2% for 50 bond lengths, and 1% high and 13% for 53 coordination numbers. No formation energy or thermal conductivity was compared. Those cases had ε∞ from VASP's finite field at one k-point, so the index and κ with our DFT code's ε∞ haven't been compared with measurements.", "properties": {"density": {"bar": "met", "least_change_taken_as_resolved": "12%"}, "Young's modulus": {"bar": "missed, with an error in a change of 21% (23% among films), against a bar of 11% and 64% for predicting no change", "least_change_taken_as_resolved": "26%"}, "refractive index": {"bar": "missed, with an error in a change of 4.1% among films, against a bar of 3.5% and 19% for predicting no change", "least_change_taken_as_resolved": "7%"}, "dielectric constant κ": {"bar": "missed, with an error in a change of 37% (45% among films), against a bar of 15% and 90% for predicting no change", "least_change_taken_as_resolved": "57%"}, "mean bond length": {"bar": "missed, with an error in a change of 2.7% among films, against a bar of 2% and 22% for predicting no change", "least_change_taken_as_resolved": "4%"}, "mean coordination number": {"bar": "missed, with an error in a change of 13% (15% among films), against a bar of 10% and 69% for predicting no change", "least_change_taken_as_resolved": "17%"}}}, "atoms_in_the_cell": {"In": 10, "O": 57, "Sn": 10, "Zn": 22}, "density_g_per_cm3": 6.158, "youngs_modulus_gpa": 104.588, "mean_coordination": 4.738, "mean_bond_length_angstrom": 2.042, "formation_energy_ev_per_atom": -1.681, "static_dielectric_constant": 12.892, "refractive_index": 2.149, "bulk_modulus_gpa": 90.718, "shear_modulus_gpa": 39.984, "electronic_dielectric_constant": 4.317, "hse06_gap_between_levels_at_gamma_ev": 2.138, "failures": [], "structure_from_the_learned_potential": {"cubic_cell_side_angstrom": 10.847, "positions_angstrom": {"In": [[3.208, 8.438, 10.482], [3.062, 10.708, 8.336], [7.776, 3.672, 1.367], [5.984, 9.913, 9.37], [1.722, 2.413, 3.391], [2.83, 5.283, 9.172], [5.148, 10.081, 4.465], [0.839, 0.275, 0.581], [6.489, 4.603, 6.652], [9.402, 2.109, 5.967]], "O": [[2.465, 6.812, 6.617], [2.055, 10.139, 10.059], [2.211, 10.426, 2.084], [1.919, 7.162, 9.414], [10.314, 6.665, 8.351], [6.831, 4.651, 8.853], [1.908, 6.781, 3.646], [2.502, 0.957, 4.704], [6.102, 2.48, 0.331], [10.586, 2.683, 4.409], [1.332, 5.012, 0.066], [4.848, 0.923, 8.849], [0.816, 9.13, 4.302], [8.175, 5.555, 5.981], [0.916, 4.284, 2.587], [7.074, 10.369, 7.621], [6.996, 5.605, 0.774], [0.132, 5.551, 5.424], [10.047, 10.066, 1.514], [7.465, 8.511, 1.568], [9.915, 3.453, 7.561], [4.629, 6.236, 8.47], [0.305, 1.849, 1.827], [5.885, 3.693, 2.808], [2.876, 3.698, 4.864], [9.017, 8.208, 6.357], [6.944, 9.236, 4.948], [8.948, 4.902, 2.634], [5.736, 6.642, 6.019], [4.805, 9.896, 0.347], [9.68, 9.453, 9.315], [1.835, 4.225, 7.776], [0.263, 1.385, 9.641], [4.213, 3.975, 10.198], [6.761, 6.676, 3.434], [4.263, 8.942, 8.531], [3.161, 2.113, 1.732], [2.303, 1.526, 7.412], [7.945, 1.893, 2.439], [1.365, 9.615, 7.358], [9.231, 0.204, 4.5], [7.613, 10.719, 10.601], [9.588, 0.504, 7.233], [7.361, 2.131, 8.536], [1.969, 7.703, 1.221], [7.232, 7.945, 9.446], [9.258, 7.636, 3.685], [7.368, 2.678, 5.651], [4.781, 7.153, 0.274], [3.817, 5.133, 2.052], [9.638, 7.232, 0.565], [4.308, 8.675, 3.078], [5.589, 0.532, 2.793], [4.897, 3.329, 7.235], [5.165, 1.171, 5.453], [9.285, 3.741, 10.79], [3.77, 9.319, 5.86]], "Sn": [[1.957, 5.793, 1.886], [7.592, 7.354, 5.168], [2.309, 8.667, 2.983], [4.229, 7.631, 6.934], [6.121, 6.304, 9.903], [4.536, 3.402, 1.309], [8.314, 6.694, 2.063], [3.525, 2.223, 6.013], [8.84, 9.109, 0.23], [5.557, 2.795, 9.175]], "Zn": [[0.161, 10.665, 8.44], [0.142, 6.514, 10.2], [1.075, 7.71, 7.717], [3.966, 0.279, 1.67], [5.347, 5.595, 3.068], [0.847, 2.707, 8.36], [0.172, 7.306, 4.719], [9.88, 5.334, 7.009], [8.676, 3.508, 9.046], [5.534, 8.461, 1.571], [8.834, 7.981, 8.241], [9.686, 1.418, 3.041], [1.841, 10.233, 5.595], [8.449, 10.073, 6.066], [1.969, 5.044, 5.951], [8.451, 0.465, 8.835], [9.802, 9.551, 3.438], [6.855, 0.695, 1.323], [6.505, 2.093, 3.905], [10.274, 4.544, 3.933], [6.513, 1.226, 6.86], [0.115, 3.526, 0.802]]}}, "structure_relaxed_by_dft": {"cubic_cell_side_angstrom": 10.811, "positions_angstrom": {"In": [[3.192, 8.417, 10.452], [3.067, 10.661, 8.285], [7.749, 3.653, 1.366], [5.969, 9.88, 9.347], [1.729, 2.414, 3.368], [2.818, 5.267, 9.132], [5.125, 10.054, 4.451], [0.837, 0.274, 0.577], [6.46, 4.581, 6.614], [9.372, 2.093, 5.934]], "O": [[2.445, 6.792, 6.581], [2.058, 10.127, 10.02], [2.204, 10.393, 2.084], [1.912, 7.146, 9.378], [10.269, 6.631, 8.329], [6.817, 4.633, 8.811], [1.898, 6.755, 3.651], [2.496, 0.963, 4.683], [6.084, 2.468, 0.336], [10.58, 2.671, 4.4], [1.345, 4.986, 0.053], [4.833, 0.92, 8.826], [0.789, 9.111, 4.291], [8.142, 5.54, 5.96], [0.907, 4.275, 2.577], [7.069, 10.317, 7.611], [6.974, 5.574, 0.756], [0.131, 5.533, 5.407], [10.013, 10.035, 1.512], [7.436, 8.482, 1.558], [9.882, 3.434, 7.523], [4.619, 6.21, 8.418], [0.322, 1.842, 1.814], [5.856, 3.687, 2.83], [2.906, 3.7, 4.821], [9.021, 8.172, 6.313], [6.913, 9.207, 4.956], [8.902, 4.877, 2.636], [5.692, 6.599, 5.954], [4.794, 9.859, 0.35], [9.663, 9.414, 9.281], [1.849, 4.196, 7.726], [0.233, 1.398, 9.623], [4.213, 3.984, 10.164], [6.715, 6.667, 3.414], [4.259, 8.905, 8.5], [3.155, 2.116, 1.713], [2.285, 1.516, 7.389], [7.921, 1.882, 2.431], [1.36, 9.58, 7.333], [9.189, 0.215, 4.483], [7.597, 10.683, 10.569], [9.574, 0.501, 7.209], [7.342, 2.118, 8.508], [1.943, 7.691, 1.223], [7.213, 7.916, 9.413], [9.219, 7.6, 3.665], [7.345, 2.678, 5.631], [4.753, 7.121, 0.262], [3.808, 5.14, 2.057], [9.612, 7.2, 0.576], [4.294, 8.626, 3.088], [5.564, 0.529, 2.791], [4.873, 3.32, 7.216], [5.145, 1.158, 5.455], [9.254, 3.728, 10.755], [3.744, 9.297, 5.84]], "Sn": [[1.946, 5.781, 1.881], [7.568, 7.328, 5.138], [2.297, 8.639, 2.994], [4.21, 7.605, 6.895], [6.097, 6.276, 9.86], [4.53, 3.417, 1.309], [8.267, 6.661, 2.05], [3.512, 2.226, 5.998], [8.817, 9.072, 0.227], [5.544, 2.789, 9.145]], "Zn": [[0.177, 10.634, 8.422], [0.141, 6.488, 10.169], [1.053, 7.683, 7.684], [3.952, 0.284, 1.651], [5.286, 5.559, 3.175], [0.836, 2.697, 8.322], [0.153, 7.294, 4.726], [9.845, 5.31, 6.986], [8.654, 3.511, 9.01], [5.509, 8.41, 1.579], [8.803, 7.954, 8.198], [9.666, 1.413, 3.016], [1.8, 10.223, 5.575], [8.43, 10.038, 6.057], [1.968, 5.034, 5.898], [8.452, 0.477, 8.822], [9.752, 9.517, 3.425], [6.83, 0.679, 1.323], [6.483, 2.081, 3.9], [10.233, 4.53, 3.925], [6.502, 1.206, 6.844], [0.129, 3.507, 0.777]]}}, "run_times": ["r²SCAN response to a field in our DFT code, 4 runs (99 to 101 atoms): 28 to 29 s each on one H100."]}